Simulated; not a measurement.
{"formula": "Sr3EuRhO6", "space_group": "R-3c", "property": "shifts of the vibrations at Γ with pressure", "method": {"name": "harmonic modes at Γ, from force constants by displacements in r²SCAN, in cells with 1% less and more volume, with the shape and atoms relaxed, in the same magnetic order", "program": "The DFT code, with our own scripts for the modes and their slopes", "known_error": "We haven't tested a magnet's slopes against measurement, but in 14 insulators without moments, half of 62 measured slopes, all under 10 cm⁻¹ per GPa, were met within 0.4."}, "notes": ["A Grüneisen parameter is −d ln ν/d ln V, and a slope is that times the frequency over the bulk modulus, both at zero pressure and 0 K.", "In our tests, two codes' Grüneisen parameters differed by up to 0.15 for lines above 170 cm⁻¹, and mostly by up to 0.4 for those from 90 to 150, and none under 90 was compared. For a line near 90 cm⁻¹ that pressure softens fast, they were −5.9 and −4.4.", "Polar modes are taken at their transverse frequencies.", "The remaining notes are on the crystal's structure and ground state.", "r²SCAN puts Eu's filled 4f levels too high, which narrows the gap of a compound of divalent Eu or closes it, and its volume can be 5% too small. It also binds trivalent Eu too weakly, by about 0.6 eV for each Eu atom beyond its usual error, in our test against measurement.", "Beside the open 4f shell of trivalent Ce, Eu or Yb, the gap in r²SCAN usually opens at the 4f levels, and was 4 to 8 times too narrow in our tests on five oxides.", "r²SCAN can choose the wrong magnetic order, or give one to a crystal that really has none."], "caution": "The crystal's structure or ground state is in some doubt; see the notes after the results.", "structure": {"cell": {"a": 9.801, "c": 11.447}, "sites": [["Sr", "18e", 0.3695, 0, 0.25], ["Eu", "6a", 0, 0, 0.25], ["Rh", "6b", 0, 0, 0], ["O", "36f", 0.0247, 0.1819, 0.392]], "relaxed_in": "r²SCAN", "starting_structure": "a calculated one from the Materials Project"}, "values": {"highest_mode_slope_cm-1_per_GPa": 4.8, "highest_mode_gruneisen_parameter": 0.97, "least_gruneisen_parameter_of_modes_from_50_cm-1": 0.7, "modes": [{"frequency_cm-1": 89, "symmetry": "Eg", "allowed_in": "Raman", "gruneisen_parameter": 0.7, "slope_cm-1_per_GPa": 0.6, "kinetic_energy_and_motion": "Eu 69%, Sr 21%"}, {"frequency_cm-1": 113, "symmetry": "A2g", "allowed_in": "neither Raman nor infrared", "gruneisen_parameter": 2.1, "slope_cm-1_per_GPa": 2.1, "kinetic_energy_and_motion": "Sr 81%, Eu 18%"}, {"frequency_cm-1": 116, "symmetry": "A1g", "allowed_in": "Raman", "gruneisen_parameter": 2.4, "slope_cm-1_per_GPa": 2.5, "kinetic_energy_and_motion": "Sr 100%"}, {"frequency_cm-1": 117, "symmetry": "A2u", "allowed_in": "infrared", "gruneisen_parameter": 3.2, "slope_cm-1_per_GPa": 3.3, "kinetic_energy_and_motion": "Sr 80%, Eu 19%"}, {"frequency_cm-1": 118, "symmetry": "Eg", "allowed_in": "Raman", "gruneisen_parameter": 2.4, "slope_cm-1_per_GPa": 2.5, "kinetic_energy_and_motion": "Sr 96%"}, {"frequency_cm-1": 122, "symmetry": "Eu", "allowed_in": "infrared", "gruneisen_parameter": 2.0, "slope_cm-1_per_GPa": 2.2, "kinetic_energy_and_motion": "Sr 97%"}, {"frequency_cm-1": 131, "symmetry": "A2u", "allowed_in": "infrared", "gruneisen_parameter": 1.9, "slope_cm-1_per_GPa": 2.2, "kinetic_energy_and_motion": "Sr 69%, Eu 16%"}, {"frequency_cm-1": 137, "symmetry": "Eu", "allowed_in": "infrared", "gruneisen_parameter": 1.2, "slope_cm-1_per_GPa": 1.4, "kinetic_energy_and_motion": "Rh 33%, Sr 26%, Eu 24%"}, {"frequency_cm-1": 144, "symmetry": "A2g", "allowed_in": "neither Raman nor infrared", "gruneisen_parameter": 1.7, "slope_cm-1_per_GPa": 2.1, "kinetic_energy_and_motion": "Sr 67%, Eu 28%"}, {"frequency_cm-1": 153, "symmetry": "Eg", "allowed_in": "Raman", "gruneisen_parameter": 2.5, "slope_cm-1_per_GPa": 3.3, "kinetic_energy_and_motion": "Sr 95%"}, {"frequency_cm-1": 155, "symmetry": "Eu", "allowed_in": "infrared", "gruneisen_parameter": 1.5, "slope_cm-1_per_GPa": 2.0, "kinetic_energy_and_motion": "Rh 46%, Eu 24%, O 24%; shifts RhO₆ groups"}, {"frequency_cm-1": 163, "symmetry": "A1u", "allowed_in": "neither Raman nor infrared", "gruneisen_parameter": 2.0, "slope_cm-1_per_GPa": 2.9, "kinetic_energy_and_motion": "Sr 97%"}, {"frequency_cm-1": 164, "symmetry": "Eu", "allowed_in": "infrared", "gruneisen_parameter": 2.5, "slope_cm-1_per_GPa": 3.5, "kinetic_energy_and_motion": "Sr 57%, Rh 17%"}, {"frequency_cm-1": 184, "symmetry": "Eu", "allowed_in": "infrared", "gruneisen_parameter": 1.77, "slope_cm-1_per_GPa": 2.9, "kinetic_energy_and_motion": "Sr 70%"}, {"frequency_cm-1": 188, "symmetry": "A2g", "allowed_in": "neither Raman nor infrared", "gruneisen_parameter": 2.94, "slope_cm-1_per_GPa": 4.8, "kinetic_energy_and_motion": "O 63%, Eu 23%; turns RhO₆ groups"}, {"frequency_cm-1": 194, "symmetry": "Eg", "allowed_in": "Raman", "gruneisen_parameter": 1.49, "slope_cm-1_per_GPa": 2.6, "kinetic_energy_and_motion": "Sr 85%"}, {"frequency_cm-1": 203, "symmetry": "A2g", "allowed_in": "neither Raman nor infrared", "gruneisen_parameter": 1.73, "slope_cm-1_per_GPa": 3.1, "kinetic_energy_and_motion": "O 40%, Sr 37%, Eu 23%"}, {"frequency_cm-1": 213, "symmetry": "A1u", "allowed_in": "neither Raman nor infrared", "gruneisen_parameter": 1.01, "slope_cm-1_per_GPa": 1.9, "kinetic_energy_and_motion": "Rh 72%, O 25%; shifts RhO₆ groups"}, {"frequency_cm-1": 219, "symmetry": "A1g", "allowed_in": "Raman", "gruneisen_parameter": 2.86, "slope_cm-1_per_GPa": 5.5, "kinetic_energy_and_motion": "O 100%; turns RhO₆ groups"}, {"frequency_cm-1": 220, "symmetry": "A2u", "allowed_in": "infrared", "gruneisen_parameter": 1.42, "slope_cm-1_per_GPa": 2.8, "kinetic_energy_and_motion": "Eu 37%, Rh 33%, O 24%"}, {"frequency_cm-1": 253, "symmetry": "A2u", "allowed_in": "infrared", "gruneisen_parameter": 1.75, "slope_cm-1_per_GPa": 3.9, "kinetic_energy_and_motion": "O 96%; bends RhO₆ groups"}, {"frequency_cm-1": 255, "symmetry": "Eg", "allowed_in": "Raman", "gruneisen_parameter": 1.58, "slope_cm-1_per_GPa": 3.5, "kinetic_energy_and_motion": "O 96%"}, {"frequency_cm-1": 291, "symmetry": "Eg", "allowed_in": "Raman", "gruneisen_parameter": 1.66, "slope_cm-1_per_GPa": 4.2, "kinetic_energy_and_motion": "O 93%; turns RhO₆ groups"}, {"frequency_cm-1": 296, "symmetry": "A1u", "allowed_in": "neither Raman nor infrared", "gruneisen_parameter": 1.38, "slope_cm-1_per_GPa": 3.6, "kinetic_energy_and_motion": "O 96%; bends RhO₆ groups"}, {"frequency_cm-1": 303, "symmetry": "Eu", "allowed_in": "infrared", "gruneisen_parameter": 0.98, "slope_cm-1_per_GPa": 2.6, "kinetic_energy_and_motion": "O 84%, Rh 15%; bends RhO₆ groups"}, {"frequency_cm-1": 328, "symmetry": "Eu", "allowed_in": "infrared", "gruneisen_parameter": 1.16, "slope_cm-1_per_GPa": 3.4, "kinetic_energy_and_motion": "O 86%; bends RhO₆ groups"}, {"frequency_cm-1": 359, "symmetry": "Eg", "allowed_in": "Raman", "gruneisen_parameter": 1.28, "slope_cm-1_per_GPa": 4.1, "kinetic_energy_and_motion": "O 95%; bends RhO₆ groups"}, {"frequency_cm-1": 367, "symmetry": "Eu", "allowed_in": "infrared", "gruneisen_parameter": 1.48, "slope_cm-1_per_GPa": 4.8, "kinetic_energy_and_motion": "O 92%; bends RhO₆ groups"}, {"frequency_cm-1": 376, "symmetry": "Eg", "allowed_in": "Raman", "gruneisen_parameter": 1.21, "slope_cm-1_per_GPa": 4.0, "kinetic_energy_and_motion": "O 100%; bends RhO₆ groups"}, {"frequency_cm-1": 376, "symmetry": "A2g", "allowed_in": "neither Raman nor infrared", "gruneisen_parameter": 1.18, "slope_cm-1_per_GPa": 3.9, "kinetic_energy_and_motion": "O 92%; bends RhO₆ groups"}, {"frequency_cm-1": 385, "symmetry": "A2u", "allowed_in": "infrared", "gruneisen_parameter": 1.17, "slope_cm-1_per_GPa": 4.0, "kinetic_energy_and_motion": "O 74%, Rh 24%; bends RhO₆ groups"}, {"frequency_cm-1": 399, "symmetry": "Eu", "allowed_in": "infrared", "gruneisen_parameter": 1.22, "slope_cm-1_per_GPa": 4.3, "kinetic_energy_and_motion": "O 98%; bends RhO₆ groups"}, {"frequency_cm-1": 432, "symmetry": "A2u", "allowed_in": "infrared", "gruneisen_parameter": 1.47, "slope_cm-1_per_GPa": 5.6, "kinetic_energy_and_motion": "O 85%; stretches Rh–O antisymmetrically"}, {"frequency_cm-1": 440, "symmetry": "A1u", "allowed_in": "neither Raman nor infrared", "gruneisen_parameter": 1.2, "slope_cm-1_per_GPa": 4.7, "kinetic_energy_and_motion": "O 79%, Rh 21%; stretches Rh–O antisymmetrically"}, {"frequency_cm-1": 444, "symmetry": "A1g", "allowed_in": "Raman", "gruneisen_parameter": 1.1, "slope_cm-1_per_GPa": 4.3, "kinetic_energy_and_motion": "O 100%; bends RhO₆ groups"}, {"frequency_cm-1": 461, "symmetry": "Eu", "allowed_in": "infrared", "gruneisen_parameter": 1.26, "slope_cm-1_per_GPa": 5.1, "kinetic_energy_and_motion": "O 76%, Rh 23%; stretches Rh–O antisymmetrically"}, {"frequency_cm-1": 491, "symmetry": "Eg", "allowed_in": "Raman", "gruneisen_parameter": 1.25, "slope_cm-1_per_GPa": 5.4, "kinetic_energy_and_motion": "O 100%; stretches Rh–O antisymmetrically"}, {"frequency_cm-1": 503, "symmetry": "A1u", "allowed_in": "neither Raman nor infrared", "gruneisen_parameter": 1.18, "slope_cm-1_per_GPa": 5.2, "kinetic_energy_and_motion": "O 99%; bends RhO₆ groups"}, {"frequency_cm-1": 505, "symmetry": "A2g", "allowed_in": "neither Raman nor infrared", "gruneisen_parameter": 1.19, "slope_cm-1_per_GPa": 5.3, "kinetic_energy_and_motion": "O 100%; stretches Rh–O symmetrically"}, {"frequency_cm-1": 513, "symmetry": "Eu", "allowed_in": "infrared", "gruneisen_parameter": 1.15, "slope_cm-1_per_GPa": 5.2, "kinetic_energy_and_motion": "O 84%; stretches Rh–O antisymmetrically"}, {"frequency_cm-1": 519, "symmetry": "Eg", "allowed_in": "Raman", "gruneisen_parameter": 1.09, "slope_cm-1_per_GPa": 5.0, "kinetic_energy_and_motion": "O 99%; stretches Rh–O antisymmetrically"}, {"frequency_cm-1": 564, "symmetry": "A1g", "allowed_in": "Raman", "gruneisen_parameter": 0.97, "slope_cm-1_per_GPa": 4.8, "kinetic_energy_and_motion": "O 100%; stretches Rh–O symmetrically"}], "bulk_modulus_GPa": 114, "percent_change_of_axes_for_1_percent_of_volume": {"a": 0.38, "c": 0.23}}, "ground_state": {"method": "r²SCAN", "program": "dft", "energy_above_hull_meV_per_atom": 0, "magnetic_order": "antiferromagnetic"}, "notes_on_the_results": {"notes": ["A separate calculation of its harmonic spectrum, by frozen waves, found no imaginary mode at its own wavevectors.", "The remaining notes are on the crystal's structure and ground state.", "Its Eu has a moment of about 6 μB, which marks it as trivalent, or nearly so. The real trivalent ion has no moment in its ground state, since its orbital moment, which is left out here, cancels its spin. r²SCAN also puts its one empty majority-spin 4f level at or just above the Fermi level, which closes any real gap or makes it far too narrow."]}, "run_times": {"this_property": ["r²SCAN relaxation in a fixed cell, 5 runs (22 atoms, 128 k-points, spin-polarised): from 30 s (1 step) to 55 s (3 steps) on 16 vCPUs (AMD EPYC), summing to 3.5 min.", "r²SCAN finite-difference Γ-point phonons with their ground state, 3 runs (22 atoms, 128 k-points, spin-polarised): 8.0 to 25 min each on 16 vCPUs, summing to 53 min.", "Together these used 15 vCPU-hours."]}}